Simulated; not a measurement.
{"formula": "Rb3Lu(PO4)2", "space_group": "P-3m1", "property": "effective masses", "method": {"name": "r²SCAN without spin–orbit coupling or phonons, as the bare bands' conductivity masses, averaged over each edge's carriers at 300 K", "program": "The DFT code and BoltzTraP2 26.3.1", "known_error": "We have no test on bands as narrow as its holes', whose masses depend strongly on the functional, and whose real carriers often hop as small polarons, while in our tests the electrons' masses of 12 semiconductors were 8% off HSE06's."}, "notes": ["A carrier's mass is the harmonic mean over directions.", "The distance to the next band is the least at one k-point, among the states within 0.1 eV of the edge.", "r²SCAN puts lutetium's filled 4f level too high, so it may form the valence top here or mix into it, where a real crystal's doesn't.", "The remaining notes are on the crystal's structure and ground state.", "The gap in r²SCAN is typically 20 to 30% too narrow, by our tests."], "caution": "Some of these results are doubtful; see the notes after them.", "structure": {"cell": {"a": 5.644, "c": 8.08}, "sites": [["Rb", "1a", 0, 0, 0], ["Rb", "2d", "1/3", "2/3", 0.2467], ["Lu", "1b", 0, 0, 0.5], ["P", "2d", "1/3", "2/3", 0.7221], ["O", "2d", "1/3", "2/3", 0.9097], ["O", "6i", 0.1841, 0.8159, 0.6563]], "relaxed_in": "r²SCAN", "starting_structure": "a calculated one from the Materials Project"}, "values": {"electron_mass_mₑ": 0.46, "electron_masses_by_direction_mₑ": {"in the ab plane": 0.45, "along c": 0.48}, "electron_density_of_states_mass_mₑ": 0.46, "effective_density_of_conduction_states_at_300_K_per_cm3": 7.7e+18, "conduction_bottom_at": "Γ", "distance_to_the_next_conduction_band_eV": 0.77, "hole_mass_mₑ": 5.4, "hole_masses_by_direction_mₑ": {"in the ab plane": 8.8, "along c": 3.1}, "hole_density_of_states_mass_mₑ": 10, "effective_density_of_valence_states_at_300_K_per_cm3": 8e+20, "valence_top_at": "K", "distance_to_the_next_valence_band_eV": 0.0}, "ground_state": {"method": "r²SCAN", "program": "dft", "energy_above_hull_meV_per_atom": 0, "magnetic_order": "none"}, "notes_on_the_results": {"notes": ["HSE06 puts the valence top at A, so the holes' masses may differ from these."]}, "run_times": {"this_property": ["r²SCAN single point with band energies (14 atoms, 48 k-points, bands at 38 k-points): 9 s on 4 vCPUs (AMD EPYC).", "r²SCAN single point with band energies, 4 runs (14 atoms, 48 k-points): from 8 s (bands at 190 k-points) to 18 s (bands at 320 k-points) on 16 vCPUs (AMD EPYC), summing to 45 s.", "BoltzTraP2, band interpolation and Boltzmann transport (14 atoms, 6 bands, 421 irreducible k-points): 5 s on 4 vCPUs (Intel Xeon).", "Together these used 13 vCPU-minutes."]}}